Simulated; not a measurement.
{"property": "formation energy and charge levels of a defect in a 2D semiconductor or insulator", "host": "monolayer ZrS₂ (1T)", "formula": "ZrS2", "defect": "Zr on a site of S beside a vacancy on a site of S across the layer", "symbol": "Zr_S–v_S(across)", "series": ["Atoms on a site of S, beside a vacancy on a site of S across the layer, in monolayer ZrS₂, with what is put in changing", "Monolayers with Zr on the site of an anion beside a vacancy on the site of an anion across the layer, with the host changing"], "method": "Plane-wave PAW DFT in our DFT code, on a free-standing monolayer that repeats only in its plane, with no symmetry and no vibrations. r²SCAN+rVV10 made 83 rough relaxations in a cell of 36 sites at one k-point, from different sites, remade bonds, random moves and net spins, and from the lowest neutral shapes among 120 relaxations in a learned potential. The search had no starts from the learned potential PET-MAD. In 3,051 other cases its starts gave a neutral form over 0.1 eV (4% of a typical gap) below the other first starts' in 1.0%, and such a form of another defect in 2.4%. That test covered only neutral states. r²SCAN+rVV10 relaxed the lowest few at each charge in the main cell of 108 sites at Γ, and HSE06, which has no dispersion here, relaxed the lowest few of those, and each charge's shape at the next. r²SCAN+rVV10 also tried HSE06's lowest. rev-vdW-DF2 relaxed only r²SCAN+rVV10's lowest, or failing that HSE06's. Each of these three functionals has its own lattice, which is held. Forces were brought under 0.025 eV/Å. The charges from −2 to +2 were tried. The screened hybrid is a single point on HSE06's structure. It is r²SCAN with a share of exact exchange that follows the sheet's calculated screening, from 9% at short range to 100% at long range. Spin–orbit coupling is only in the values that name it, which are single points with any moment along the normal. Each listed charge's lowest state in the main cell was tested by our DFT code's search for lower electronic states. A charged cell is corrected to a lone defect by our own form of the dielectric-slab correction (after Komsa and others, Phys. Rev. X 4, 031044), with r²SCAN+rVV10's static polarisabilities and the far atoms' potentials.", "lab_check_and_known_error": "This kind missed its lab check for levels, sites and ionisation energies, and passed it for the type of doping. The levels were measured by tunnelling in Mo and W dichalcogenides on substrates, while these sheets are free, and are themselves uncertain by 0.1 to 0.35 eV. With spin–orbit shifts added, HSE06's one-electron levels missed 21 measured depths by 0.30 eV on average (14% of the gap, against a mark of 10%), mostly by being shallower, and ordered 87% of clearly different pairs rightly. Its charge transition levels missed 12 by 0.29 eV (15%), the screened hybrid's by 0.27 (14%), and both ordered only 55% rightly. HSE06 had the measured type of doping in 24 of 26 cases, and the site, shape or spin in 10 of 14, some of them measured on thicker crystals, and two hosts' ionisation energies missed by 3% on average. Before doubtful measurements were set aside those were 25 of 29, 10 of 15 and, for three hosts, 6%. No formation energy was checked against a measurement. In r²SCAN+rVV10, and mostly in Mo and W dichalcogenides, a cell about twice as large moved formation energies and levels by 0.02 eV on average (under 1% of the mean energy or gap), though a shallow carrier's can move by 0.2. In that functional VASP repeated 49 formation energies to 0.02 eV on average (0.7% of their mean size), and 99 levels to under 0.01 eV (0.3% of the gap). In 59 cases from across this kind, a search with three times the starts found an HSE06 state that was over 0.1 eV lower (4% of a typical gap) at 10 of 195 charges, by up to 0.85 eV, though at none in a Mo or W dichalcogenide.", "definitions": "A defect counts as named while its guests stay near their sites and no other atom leaves its own by most of a bond. Other defects of the same atoms, such as swaps, weren't searched in full. Charge transition levels are thermodynamic, between the lowest shapes and spins found at each charge, and include the weakly screened energy of charging a sheet in vacuum. Of the band gaps, only the screened hybrid's and G₀W₀'s have that energy too, so a level just beyond another method's edge (a negative depth) can be inside a free sheet's gap. The screened hybrid's depths can be a few tenths of an eV too large, as its gap is mostly wider than G₀W₀'s and lacks spin–orbit coupling. A substrate or a dielectric would narrow the gap, and make donors and acceptors shallower. A carrier spreads over the cell if its mean weight on the outer half of the atoms is over 60% of that on all. A charge that is only such a carrier isn't counted, and a method that doesn't hold a charge has no value for its levels. A defect that is positive at mid-gap acts as a donor, and one that is negative as an acceptor, while a neutral one may still be a deep trap. There two charges are given where a level lies within 0.1 eV, and a neutral defect's spread carrier counts as given up. The screening length is 2π times the in-plane polarisability. One-electron levels are Kohn–Sham eigenvalues above that method's valence band, aligned by the far atoms with no charge correction. They're among the ten bands on either side of the last filled one, less those that spread over the cell. Without spin or spin–orbit coupling each holds two electrons. HSE06's solid reservoirs have r²SCAN+rVV10's cells, which are scaled to its own minimum unless they hold layers, chains or molecules. In a limit that is rich in one of the host's elements, the monolayer sets the other's, and no further compound is considered. A method in which the monolayer is unstable against its elements has no such limits. Heights count from the bent sheet, and nearest atoms are in Å from the defect's middle, with z along the normal. Moments are Hirshfeld's. A small v is a vacancy.", "notes": ["Zr_S–v_S(across)(0) is counted, in r²SCAN+rVV10 and the runs that start from it, with a net spin of 2 μB (but nearer 0 with spin–orbit coupling, where it's free).", "At the charge -1, HSE06 didn't hold a further electron at the defect.", "At the charge -2, r²SCAN+rVV10 didn't hold a further electron at the defect.", "The charge +3 wasn't tried, and may be stable too."], "host_values": {"lattice_constants_Å": {"HSE06": [3.678], "r²SCAN+rVV10": [3.678], "rev-vdW-DF2": [3.664]}, "bonds_in_HSE06_Å": {"Zr–S": [2.56]}, "band_gap_eV": {"HSE06": 2.05, "screened hybrid": 2.86, "r²SCAN+rVV10": 1.54, "rev-vdW-DF2": 1.14, "r²SCAN+rVV10 with spin–orbit coupling": 1.49, "G₀W₀ from r²SCAN, on HSE06's structure": 2.77}, "valence_band_from_the_vacuum_eV": {"HSE06": -7.11, "screened hybrid": -7.51, "r²SCAN+rVV10": -6.8, "rev-vdW-DF2": -6.59, "r²SCAN+rVV10 with spin–orbit coupling": -6.76}, "static_screening_length_in_r²SCAN+rVV10_Å": 122.3, "carriers_trapped_by_the_perfect_sheet": {"about": "In the same cells and methods, the sheet with no defect was searched for a pair of holes or of electrons that traps itself, from joined atoms and broken bonds, and in HSE06 for a single carrier, from a few distortions. A positive depth means that they are lower trapped than in the band, and a negative one that the state is metastable. No barrier to trapping was calculated, and none of this was checked against a measurement.", "states": [{"carriers": "two holes", "structure_in_HSE06": "Of the host's atoms, these have drawn together: S–S from 3.68 to 2.08 Å. Of the host's atoms, these have drawn apart: S–Zr from 2.56 to 3.67 Å (×2). The sheet bends by 0.3 Å across the cell.", "transition": "(+2/0)", "above_the_valence_band_eV": {"HSE06": -0.04, "screened hybrid": 0.24, "r²SCAN+rVV10": -0.44}}]}, "formation_energy_eV_per_formula_unit": {"HSE06": -5.29, "r²SCAN+rVV10": -5.19, "rev-vdW-DF2": -4.7}}, "formation_energy_when_neutral_eV": {"caution": "Some of these results are doubtful; see the notes after them.", "from hcp Zr and α-S": {"HSE06": 7.65, "r²SCAN+rVV10": 7.78, "rev-vdW-DF2": 6.97}, "Zr-rich": {"HSE06": 2.35, "r²SCAN+rVV10": 2.59, "rev-vdW-DF2": 2.27}, "S-rich": {"HSE06": 12.94, "r²SCAN+rVV10": 12.97, "rev-vdW-DF2": 11.67}, "notes_on_the_results": {"caution": ["The defect overlaps its images, so this value depends on the cell's size. In r²SCAN+rVV10 it moves by +0.16 eV from Γ to the zone's boundary. In r²SCAN+rVV10 and rev-vdW-DF2 a carrier spreads over the cell, unlike in HSE06. At the charge 0, r²SCAN+rVV10 has another shape or spin than HSE06, and rev-vdW-DF2 starts from that."]}}, "energy_to_part_it_into_its_two_neutral_defects_eV": {"HSE06": 0.02, "r²SCAN+rVV10": -0.22, "rev-vdW-DF2": -0.49}, "charge_with_the_Fermi_level_at_mid_gap": {"HSE06": "+2", "screened hybrid": "+2", "r²SCAN+rVV10": "+2 or +1", "rev-vdW-DF2": "+1"}, "charges_stable_within_the_gap": {"HSE06": [2, 1, 0], "screened hybrid": [2, 1, 0]}, "charge_transition_levels": [{"transition": "(+2/+1)", "caution": "Some of these results are doubtful; see the notes after them.", "from_the_vacuum_eV": {"HSE06": -5.92, "screened hybrid": -5.91, "r²SCAN+rVV10": -5.95, "rev-vdW-DF2": -6.19, "r²SCAN+rVV10 with spin–orbit coupling": -5.95}, "above_the_valence_band_eV": {"HSE06": 1.19, "screened hybrid": 1.6, "r²SCAN+rVV10": 0.85, "rev-vdW-DF2": 0.41, "r²SCAN+rVV10 with spin–orbit coupling": 0.81}, "below_the_conduction_band_eV": {"HSE06": 0.86, "screened hybrid": 1.26, "r²SCAN+rVV10": 0.69, "rev-vdW-DF2": 0.73, "r²SCAN+rVV10 with spin–orbit coupling": 0.69}, "notes_on_the_results": {"caution": ["At the charge +2 the same atoms were 0.2 eV lower as another defect, in r²SCAN+rVV10's rough search, though against the neutral state the counted one then gained most of that in the main cell. At the charge +1 the same atoms were 0.2 eV lower as another defect, in r²SCAN+rVV10's rough search, though against the neutral state the counted one then gained most of that in the main cell."]}}, {"transition": "(+1/0)", "caution": "Some of these results are doubtful; see the notes after them.", "from_the_vacuum_eV": {"HSE06": -5.38, "screened hybrid": -5.39, "r²SCAN+rVV10": -5.46, "rev-vdW-DF2": -5.64, "r²SCAN+rVV10 with spin–orbit coupling": -5.46}, "above_the_valence_band_eV": {"HSE06": 1.73, "screened hybrid": 2.12, "r²SCAN+rVV10": 1.34, "rev-vdW-DF2": 0.95, "r²SCAN+rVV10 with spin–orbit coupling": 1.3}, "below_the_conduction_band_eV": {"HSE06": 0.32, "screened hybrid": 0.74, "r²SCAN+rVV10": 0.2, "rev-vdW-DF2": 0.19, "r²SCAN+rVV10 with spin–orbit coupling": 0.2}, "notes_on_the_results": {"caution": ["In r²SCAN+rVV10, rev-vdW-DF2 and r²SCAN+rVV10 with spin–orbit coupling a carrier spreads over the cell, unlike in HSE06. At the charge 0, r²SCAN+rVV10 has another shape or spin than HSE06, and rev-vdW-DF2 starts from that. At the charge +1 the same atoms were 0.2 eV lower as another defect, in r²SCAN+rVV10's rough search, though against the neutral state the counted one then gained most of that in the main cell."]}}], "agreement_of_the_methods": "HSE06, r²SCAN+rVV10 and rev-vdW-DF2 agree on the sign of the formation energy from the elements, and span 0.81 eV, or 10% of the largest. HSE06, screened hybrid, r²SCAN+rVV10 and rev-vdW-DF2 disagree on its charge at mid-gap, though a level lies close to there. From the vacuum, the 4 functionals' (+2/+1) levels span 0.28 eV, or 14% of HSE06's gap. From the vacuum, the 4 functionals' (+1/0) levels span 0.26 eV, or 13% of HSE06's gap.", "states": [{"charge": 2, "method": "HSE06", "net_spin_μB": 2, "structure": "One Zr lies 0.62 Å beyond the sheet's outer plane of atoms, bridging two atoms, with 2 S at 2.47 Å and 3 Zr at 3.04 (×2) and 3.27 Å. A site of S is empty, and around it Zr–Zr is 3.90 (×2) and 4.05 Å, against 3.68 Å in the perfect sheet. A site of S is empty, and around it Zr–Zr is 3.99 (×2) and 4.05 Å, against 3.68 Å in the perfect sheet. The two sites are 3.56 Å apart. The sheet bends by 0.2 Å across the cell.", "largest_moments_μB": ["Zr 1.02", "Zr 0.28", "Zr 0.27", "Zr 0.10", "S 0.06", "S 0.06", "Zr -0.06"], "Bader_charges_e": ["Zr +0.74"], "one_electron_levels_in_the_gap_eV": {"HSE06": ["0.04: up, filled, 70% on Zr, 30% on S", "0.53: up, filled, 74% on Zr, 26% on S", "1.05: up, filled, 67% on Zr, 33% on S", "1.16: up, filled, 65% on Zr, 35% on S", "0.49: down, filled, 79% on Zr, 21% on S", "1.34: down, filled, 64% on Zr, 36% on S", "1.97: down, empty, 68% on Zr, 32% on S"], "r²SCAN+rVV10 with spin–orbit coupling": ["0.35 (×2): filled", "0.81: filled", "0.97: filled", "1.19: filled", "1.42: empty"]}, "charge_correction_eV": 2.07, "nearest_atoms": ["Zr 0.30 -0.17 2.01", "S 0.64 -2.56 1.48", "S 2.53 0.73 1.47", "Zr -1.20 -1.64 -0.18", "Zr 0.82 1.86 -0.18", "Zr -3.08 1.78 -0.28", "Zr 2.75 -1.59 0.38", "S -4.65 0.62 1.29", "S -2.86 3.71 1.29", "S 4.35 -0.54 -1.33", "S 2.64 -3.50 -1.33", "S -2.88 -2.49 1.34", "S 0.71 3.74 1.34", "S -2.85 -0.43 -1.57", "S -1.05 2.68 -1.57", "S -1.00 -3.69 -1.52", "S 2.69 2.72 -1.52"], "next_states_found": [{"higher_by_eV": {"HSE06": 0.2}, "net_spin_μB": 0, "structure": "One Zr lies 0.13 Å beyond the sheet's outer plane of atoms, with 3 S at 2.48 (×2) and 2.67 Å and 4 Zr at 2.91, 3.02, 3.20 and 3.94 Å. A site of S is empty, and around it Zr–Zr is 3.85, 4.15 and 4.46 Å, against 3.68 Å in the perfect sheet. A site of S is empty, and around it Zr–Zr is 3.86, 4.15 and 4.20 Å, against 3.68 Å in the perfect sheet. The two sites are 3.56 Å apart. The sheet bends by 0.3 Å across the cell. Its moments are opposed (a broken-symmetry state), so this isn't a true gap between multiplets."}, {"higher_by_eV": {"HSE06": 0.46}, "net_spin_μB": 2, "structure": "One Zr lies 0.16 Å beyond the sheet's outer plane of atoms, with 3 S at 2.46 (×2) and 2.63 Å and 4 Zr at 3.01, 3.06, 3.14 and 4.04 Å. A site of S is empty, and around it Zr–Zr is 3.90, 4.15 and 4.55 Å, against 3.68 Å in the perfect sheet. A site of S is empty, and around it Zr–Zr is 3.69, 4.08 and 4.15 Å, against 3.68 Å in the perfect sheet. The two sites are 3.56 Å apart. The sheet bends by 0.2 Å across the cell."}]}, {"charge": 1, "method": "HSE06", "net_spin_μB": 1, "structure": "One Zr lies 0.57 Å beyond the sheet's outer plane of atoms, bridging two atoms, with 2 S at 2.45 Å and 3 Zr at 2.99 (×2) and 3.26 Å. A site of S is empty, and around it Zr–Zr is 3.89 (×2) and 4.03 Å, against 3.68 Å in the perfect sheet. A site of S is empty, and around it Zr–Zr is 3.94 (×2) and 4.03 Å, against 3.68 Å in the perfect sheet. The two sites are 3.56 Å apart. The sheet bends by 0.2 Å across the cell.", "largest_moments_μB": ["Zr 0.42", "Zr 0.14", "Zr 0.10", "Zr 0.10"], "Bader_charges_e": ["Zr +0.73"], "one_electron_levels_in_the_gap_eV": {"HSE06": ["0.34: up, filled, 78% on Zr, 22% on S", "1.14: up, filled, 78% on Zr, 22% on S", "1.21: up, filled, 66% on Zr, 34% on S", "1.31: up, filled, 66% on Zr, 34% on S", "0.56: down, filled, 81% on Zr, 19% on S", "1.32 (×2): down, filled, 70% on Zr, 30% on S"], "r²SCAN+rVV10 with spin–orbit coupling": ["0.23: filled", "0.40: filled", "0.95 (×2): filled", "1.11 (×2): filled", "1.13: filled"]}, "charge_correction_eV": 0.59, "nearest_atoms": ["Zr 0.29 -0.17 1.94", "S 0.63 -2.54 1.45", "S 2.51 0.72 1.45", "Zr -1.17 -1.65 -0.21", "Zr 0.85 1.84 -0.21", "Zr -3.04 1.76 -0.29", "Zr 2.74 -1.58 0.33", "S -2.85 3.71 1.29", "S -4.63 0.61 1.29", "S 0.72 3.73 1.32", "S -2.87 -2.49 1.32", "S 2.65 -3.52 -1.36", "S 4.37 -0.54 -1.36", "S -2.86 -0.44 -1.59", "S -1.05 2.70 -1.59", "S 2.73 2.74 -1.55", "S -1.01 -3.73 -1.55"], "next_states_found": [{"higher_by_eV": {"HSE06": 0.45}, "net_spin_μB": 1, "structure": "One Zr lies 0.11 Å beyond the sheet's outer plane of atoms, with 3 S at 2.48 (×2) and 2.65 Å and 4 Zr at 2.94, 3.00, 3.18 and 3.82 Å. A site of S is empty, and around it Zr–Zr is 3.78, 3.95 and 4.43 Å, against 3.68 Å in the perfect sheet. A site of S is empty, and around it Zr–Zr is 3.58, 3.95 and 4.01 Å, against 3.68 Å in the perfect sheet. The two sites are 3.56 Å apart. The sheet bends by 0.2 Å across the cell."}, {"higher_by_eV": {"HSE06": 0.49}, "net_spin_μB": 1, "structure": "One Zr lies 0.13 Å beyond the sheet's outer plane of atoms, with 3 S at 2.48 (×2) and 2.66 Å and 4 Zr at 2.91, 3.02, 3.19 and 3.92 Å. A site of S is empty, and around it Zr–Zr is 3.83, 4.15 and 4.47 Å, against 3.68 Å in the perfect sheet. A site of S is empty, and around it Zr–Zr is 3.84, 4.15 and 4.23 Å, against 3.68 Å in the perfect sheet. The two sites are 3.56 Å apart. The sheet bends by 0.2 Å across the cell."}]}, {"charge": 0, "method": "HSE06", "net_spin_μB": 0, "structure": "One Zr lies 0.51 Å beyond the sheet's outer plane of atoms, bridging two atoms, with 2 S at 2.46 Å and 4 Zr at 2.91 (×2), 3.28 and 4.11 Å. A site of S is empty, and around it Zr–Zr is 3.70 (×2) and 3.88 Å, against 3.68 Å in the perfect sheet. A site of S is empty, and around it Zr–Zr is 3.89 Å, against 3.68 Å in the perfect sheet. The two sites are 3.57 Å apart. The sheet bends by 0.2 Å across the cell.", "Bader_charges_e": ["Zr +0.60"], "one_electron_levels_in_the_gap_eV": {"HSE06": ["0.52: filled, 80% on Zr, 20% on S", "1.31 (×2): filled, 72% on Zr, 28% on S", "1.47: filled, 68% on Zr, 32% on S"], "r²SCAN+rVV10 with spin–orbit coupling": ["0.22: filled", "0.39: filled", "0.93 (×2): filled", "1.11 (×2): filled", "1.13: filled"]}, "nearest_atoms": ["Zr 0.23 -0.13 1.87", "S 0.63 -2.53 1.46", "S 2.50 0.72 1.46", "Zr -1.10 -1.61 -0.25", "Zr 0.84 1.75 -0.25", "Zr -2.86 1.65 -0.18", "Zr 2.74 -1.58 0.35", "S -2.79 3.70 1.31", "S -4.60 0.57 1.32", "S -2.81 -2.50 1.30", "S 0.76 3.69 1.30", "S 2.68 -3.52 -1.33", "S 4.39 -0.56 -1.33", "S -1.04 2.72 -1.63", "S -2.88 -0.46 -1.63", "S 2.75 2.72 -1.58", "S -0.98 -3.74 -1.58"], "next_states_found": [{"higher_by_eV": {"HSE06": 0.01}, "net_spin_μB": 0, "structure": "One Zr lies 0.80 Å beyond the sheet's outer plane of atoms, bridging two atoms, with 2 S at 2.43 Å and 3 Zr at 2.91, 3.02 and 3.30 Å. A site of S is empty, and around it Zr–Zr is 3.42, 3.75 and 4.03 Å, against 3.68 Å in the perfect sheet. A site of S is empty, and around it Zr–Zr is 4.03, 4.16 and 4.24 Å, against 3.68 Å in the perfect sheet. The two sites are 3.57 Å apart. The sheet bends by 0.2 Å across the cell."}, {"higher_by_eV": {"HSE06": 0.09}, "net_spin_μB": 2, "structure": "One Zr lies 0.55 Å beyond the sheet's outer plane of atoms, bridging two atoms, with 2 S at 2.45 Å and 3 Zr at 2.99 (×2) and 3.25 Å. A site of S is empty, and around it Zr–Zr is 3.88 (×2) and 4.04 Å, against 3.68 Å in the perfect sheet. A site of S is empty, and around it Zr–Zr is 3.94 (×2) and 4.04 Å, against 3.68 Å in the perfect sheet. The two sites are 3.56 Å apart. The sheet bends by 0.2 Å across the cell."}]}], "lowest_neutral_shapes_of_the_search": [{"method": "r²SCAN+rVV10, roughly, in the small cell", "above_the_lowest_eV": 0.0, "net_spin_μB": 0, "structure": "One Zr lies 0.80 Å beyond the sheet's outer plane of atoms, bridging two atoms, with 2 S at 2.45 Å and 3 Zr at 2.89, 3.04 and 3.36 Å. A site of S is empty, and around it Zr–Zr is 3.43, 3.72 and 4.06 Å, against 3.68 Å in the perfect sheet. A site of S is empty, and around it Zr–Zr is 4.06, 4.22 and 4.26 Å, against 3.68 Å in the perfect sheet. The two sites are 3.58 Å apart."}, {"method": "r²SCAN+rVV10, roughly, in the small cell", "above_the_lowest_eV": 0.12, "net_spin_μB": 0, "structure": "One Zr lies 0.51 Å beyond the sheet's outer plane of atoms, bridging two atoms, with 2 S at 2.47 Å and 4 Zr at 2.93, 2.95, 3.28 and 4.13 Å. A site of S is empty, and around it Zr–Zr is 3.73 (×2) and 3.94 Å, against 3.68 Å in the perfect sheet. A site of S is empty, and around it Zr–Zr is 3.90 (×2) and 3.94 Å, against 3.68 Å in the perfect sheet. The two sites are 3.58 Å apart."}, {"method": "r²SCAN+rVV10, roughly, in the small cell", "above_the_lowest_eV": 0.52, "net_spin_μB": 2, "structure": "One Zr lies 0.15 Å beyond the sheet's outer plane of atoms, in a hollow, with 3 S at 2.47, 2.49 and 2.68 Å and 4 Zr at 2.90, 2.99, 3.21 and 3.91 Å. A site of S is empty, and around it Zr–Zr is 3.78, 4.15 and 4.46 Å, against 3.68 Å in the perfect sheet. A site of S is empty, and around it Zr–Zr is 3.80 and 4.14 (×2) Å, against 3.68 Å in the perfect sheet. The two sites are 3.58 Å apart."}], "run_times": ["r²SCAN+rVV10 single point in our DFT code (36 atoms): 11 s on 4 vCPUs (AMD EPYC).", "r²SCAN+rVV10 rough relaxations of the search, up to eight in turn, in our DFT code, 21 runs (35 atoms): 59 to 3,160 s each on 4 vCPUs (AMD EPYC 9755).", "relaxations with a learned potential, and not DFT (35 atoms): 6 s on one shared H100.", "r²SCAN+rVV10 single point in our DFT code, 5 runs (107 to 108 atoms): 29 to 168 s each on 16 vCPUs (AMD EPYC, AMD EPYC 9755, Intel Xeon Platinum 8488C).", "r²SCAN+rVV10 relaxation in our DFT code, 20 runs (107 atoms): 127 to 870 s each on 16 vCPUs (AMD EPYC 9755, Intel Xeon 6975P-C).", "HSE06 single point in our DFT code (108 atoms): 15 s on one H200.", "HSE06 relaxation in our DFT code, 17 runs (107 atoms): 12 to 41 s each on one H100.", "HSE06 search for a lower electronic state in our DFT code, 4 runs (107 atoms): 31 to 46 s each on one H100.", "r²SCAN+rVV10 search for a lower electronic state in our DFT code, 5 runs (107 atoms): 382 to 867 s each on 16 vCPUs (AMD EPYC 9755, Intel Xeon 6975P-C).", "screened hybrid single point in our DFT code (108 atoms): 24 s on one H100.", "screened hybrid single point with a search for a lower electronic state in our DFT code, 3 runs (107 atoms): 41 to 100 s each on one H100.", "rev-vdW-DF2 single point in our DFT code (108 atoms): 21 s on 16 vCPUs (AMD EPYC).", "rev-vdW-DF2 relaxation with a search for a lower electronic state in our DFT code, 3 runs (107 atoms): 308 to 342 s each on 16 vCPUs (AMD EPYC 9755).", "r²SCAN+rVV10 spin–orbit single point in our DFT code (108 atoms): 16 s on one H200.", "r²SCAN+rVV10 spin–orbit single point with a search for a lower electronic state in our DFT code, 3 runs (107 atoms): 33 to 72 s each on one H100."]}